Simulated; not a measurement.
{"formula": "Tl2AcScTe4", "space_group": "P2/m", "property": "relaxed structure and formation energy", "method": {"name": "r²SCAN+rVV10", "program": "our DFT code", "known_error": "On compounds with a large volume per atom in our tests, it missed measured formation enthalpies by 0.06 eV per atom and volumes by 1.7% on average."}, "notes": ["A learned potential took the relaxation's first steps, and DFT finished it. No distortion of lower symmetry was looked for, except any that an order of spins or orbitals brings, so the crystal may be unstable against one.", "The values with spin–orbit coupling rest on a further run, with no atom moved. All the others leave it out. In our tests on six compounds, our DFT code and VASP differed by 0.01 eV per atom on average in the coupling's effect on the formation energy.", "The hull is built from a list of measured and predicted phases of these elements, in the same method. Most of those were relaxed by a learned potential and then loosely by DFT, which in a few left the potential's cell as it was.", "In our tests the cohesive energies of 22 transition metals missed by 0.4 eV per atom on average, and a compound carries its elements' errors in proportion.", "Without spin–orbit coupling, which lowers free atoms of Tl, Pb, Bi and Po, the cohesive energy is too high.", "A label such as Tl1 counts that element's sites, in the structure's order.", "The formation energy is relative to hcp Tl, hcp Sc (ferromagnetic in r²SCAN+rVV10, unlike the real metal; the moments lower that metal by about 40 meV per Sc atom), fcc Ac and trigonal Te.", "Our list of phases has no other structure of this formula, so none was compared.", "Actinium has no stable isotope, so this crystal is radioactive.", "Without spin–orbit coupling, a narrow gap in r²SCAN+rVV10 of a compound of Sb, Te, Hg or Tl can be too wide as well as too narrow.", "With spin–orbit coupling a gap in r²SCAN+rVV10 is usually too narrow, so it needn't be nearer the real one than the gap without."], "caution": "Some of these results are doubtful; see the notes after them.", "values": {"formation_energy_eV_per_atom": -1.157, "energy_above_hull_meV_per_atom": 57, "cohesive_energy_eV_per_atom": 4.0, "band_gap_eV": 0.53, "gap_is_direct": false, "least_direct_gap_eV": 0.71, "density_g_per_cm3": 6.96, "volume_Å3_per_atom": 35.51, "magnetic_order": "none", "formation_energy_with_spin_orbit_eV_per_atom": -1.119, "band_gap_with_spin_orbit_eV": 0.41, "least_direct_gap_with_spin_orbit_eV": 0.6, "dimensions_of_bonding": 3, "is_polar": false, "nearest_neighbours_Å": {"Sc–Te": 2.99, "Ac–Te": 3.27, "Tl–Te": 3.34}, "neighbours": {"Tl1": "6 Te (2 at 3.34 and 4 at 3.35 Å) [TlTe₆ octahedron, angles 77 to 103°]", "Tl2": "6 Te (4 at 3.58 and 2 at 3.59 Å) [TlTe₆ octahedron, angles 78 to 102°]", "Sc": "6 Te (2 at 2.99 and 4 at 3.03 Å) [ScTe₆ octahedron, angles 84 to 96°]", "Ac": "6 Te (4 at 3.27 and 2 at 3.28 Å) [AcTe₆ octahedron, angles 83 to 97°]", "Te1": "2 Sc at 3.03 Å, 1 Ac at 3.28 Å and 3 Tl (1 at 3.34 and 2 at 3.58 Å)", "Te2": "1 Sc at 2.99 Å, 2 Ac at 3.27 Å and 3 Tl (2 at 3.35 and 1 at 3.59 Å)"}, "lowest_mixture_of_other_formulas": [{"formula": "TlScTe2", "space_group": "R-3m", "share_of_atoms": 0.5, "formation_energy_eV_per_atom": -1.079, "structure_is_from": "the Materials Project"}, {"formula": "TlAc5Te8", "space_group": "I-4", "share_of_atoms": 0.318, "formation_energy_eV_per_atom": -1.781, "structure_is_by_analogy": true}, {"formula": "Tl9AcTe6", "space_group": "I4/m", "share_of_atoms": 0.182, "formation_energy_eV_per_atom": -0.598, "structure_is_by_analogy": true}], "energy_above_that_mixture_meV_per_atom": 57}, "structure": {"cell": {"a": 7.86, "b": 4.499, "c": 8.428, "beta": 107.6}, "sites": [["Tl", "1a", 0, 0, 0], ["Tl", "1e", 0.5, 0.5, 0], ["Sc", "1f", 0, 0.5, 0.5], ["Ac", "1g", 0.5, 0, 0.5], ["Te", "2m", 0.211, 0, 0.7104], ["Te", "2n", 0.2304, 0.5, 0.2756]], "relaxed_in": "r²SCAN+rVV10", "before_relaxation": {"source": "a calculated one from the Alexandria database", "space_group": "P2/m", "cell": {"a": 7.91, "b": 4.539, "c": 8.539, "beta": 107.57}, "sites": [["Tl", "1a", 0, 0, 0], ["Tl", "1e", 0.5, 0.5, 0], ["Sc", "1f", 0, 0.5, 0.5], ["Ac", "1g", 0.5, 0, 0.5], ["Te", "2m", 0.2099, 0, 0.7074], ["Te", "2n", 0.2313, 0.5, 0.2787]]}}, "notes_on_the_results": {"notes": ["With a gap as narrow as this crystal's, r²SCAN+rVV10 can put the wrong valley lowest, as it does in Ge.", "Through its 6 Te, Tl1 shares edges with 6 Tl, 4 Sc and 2 Ac, and corners with 6 Ac. Through its 6 Te, Tl2 shares edges with 6 Tl, 2 Sc and 4 Ac, and corners with 6 Sc. Through its 6 Te, Sc shares edges with 6 Tl, 2 Sc and 4 Ac, and corners with 6 Tl. Through its 6 Te, Ac shares edges with 6 Tl, 4 Sc and 2 Ac, and corners with 6 Tl.", "No moments survive from a start with parallel spins.", "The band gap is indirect, from the zone-boundary point k = (0, 0, 0.5) to the zone-boundary point k = (0.5, 0.5, 0). The least direct gap lies at the zone-boundary point k = (0, 0, 0.5). Here k is in the reciprocal axes of the conventional cell.", "Spin–orbit coupling changes the gap by at most a third, and on average narrows the direct gaps by under a third of the least one, so the bands are taken not to be inverted by it."]}, "run_times": {"relaxation_and_ground_state": ["The learned potential PET-MAD, first guess at the structure, which DFT may not use (8 atoms): 17 s on 4 vCPUs (Intel Xeon).", "Our DFT code, r²SCAN+rVV10 single point, 2 runs (8 atoms): 34 s (48 k-points) and 1.9 min (32 k-points, spin-polarised) on 4 vCPUs (Intel Xeon).", "Our DFT code, r²SCAN+rVV10 relaxation (8 atoms, 32 k-points, 9 steps): 4.1 min on 4 vCPUs (Intel Xeon).", "Our DFT code, r²SCAN+rVV10 relaxation (8 atoms, 140 k-points, 4 steps): 48 s on 16 vCPUs (Intel Xeon).", "Our DFT code, r²SCAN+rVV10 single point with band energies (8 atoms, 80 k-points, bands at 138 k-points): 13 s on 16 vCPUs (AMD EPYC).", "Our DFT code, r²SCAN+rVV10 single point with band energies (8 atoms, 80 k-points, bands at 21 k-points): 50 s on 4 vCPUs (Intel Xeon).", "Our DFT code, r²SCAN+rVV10+SOC single point with band energies, 2 runs (8 atoms, 48 k-points): 66 s (bands at 11 k-points) and 7.4 min (with a search for the band edges over many further k-points) on 16 vCPUs (Intel Xeon).", "Together these used 3.0 vCPU-hours."]}}